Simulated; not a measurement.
{"formula": "Y4RuIr2", "space_group": "R-3m", "property": "Mössbauer parameters", "of": {"nucleus": "99Ru"}, "method": {"name": "r²SCAN", "program": "dft", "known_error": "In our tests its isomer shifts missed 11 measured ones by 0.06 mm/s on average, of a range of 1.9."}, "notes": ["The parameters are for atoms at rest. Velocities are for the γ ray of 89.4 keV. The coupling is eQVzz, for the excited level's tabulated quadrupole moment Q of +231 mb (Stone, IAEA, INDC(NDS)-0833, 2021).", "The isomer shift is against Ru metal, from the density at the nucleus by a straight line that is fitted to the measured shifts of 11 sites. Four of those are complex ions, which we calculated in salts of our own choice. We haven't compared this nucleus's calculated couplings with measured ones.", "Spin–orbit coupling is left out, which can move the gradients at and beside Ir. In our tests it moved some heavy elements' by next to nothing, and Bi's in Bi₂Se₃ by over half."], "caution": "Some of these results are doubtful; see the notes after them.", "structure": {"cell": {"a": 4.803, "c": 23.44}, "sites": [["Y", "6c", 0, 0, 0.125], ["Y", "6c", 0, 0, 0.3758], ["Ru", "3a", 0, 0, 0], ["Ir", "6c", 0, 0, 0.2504]], "relaxed_in": "r²SCAN", "starting_structure": "a calculated one from the Alexandria database"}, "values": {"sites": {"Ru": {"isomer_shift_mm_per_s": -0.24, "quadrupole_coupling_mm_per_s": 0.04, "Vzz_1e21_V_per_m2": 0.57, "asymmetry": 0, "Vzz_axis": "along c (towards a neighbouring Y)"}}}, "ground_state": {"method": "r²SCAN", "program": "dft", "energy_above_hull_meV_per_atom": 19, "magnetic_order": "none"}, "notes_on_the_results": {"notes": ["At Ru, a coarser mesh of k-points changes the quadrupole coupling by 0.01 mm/s.", "By Löwdin's projections, Ru's d orbitals hold 7.64 electrons, and dxy + dx²−y² − (dxz + dyz)/2 − dz² is 0.00, with z along the axis of Vzz. These counts move charge from anions to cations, so they compare only between sites with like neighbours, and to about 0.03 electron. A positive imbalance makes Vzz more positive, but uneven p orbitals, which aren't counted, often outweigh it."]}, "run_times": {"this_property": ["r²SCAN single point with electric field gradients (7 atoms, 2,916 k-points): 17 s on 16 vCPUs (AMD EPYC).", "r²SCAN single point with electric field gradients (7 atoms, 1,323 k-points): 22 s on 4 vCPUs (AMD EPYC).", "r²SCAN single point (7 atoms, 700 k-points): 15 s on 4 vCPUs (AMD EPYC).", "Together these used 7.0 vCPU-minutes."]}}